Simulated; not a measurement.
{"material": "amorphous SiO₂/largely crystalline HfO₂ with an oxide layer of 75% Ce and 25% Lu", "family": "dipole layers between amorphous silica and largely crystalline hafnia", "design": {"dopant": "Lu", "codopant": "Ce", "share": 75}, "added_cations_1e14_per_cm2": {"Ce": 5.44, "Lu": 1.81}, "method": "Learned potentials made this structure. NEP89 quenched the two films, and PET-MAD relaxed them, and then, with every mass set to 25 u, melted the middle of the stack at 5000 K, held it at 3200 K for 4.5 ps, cooled it to 1400 K in 9 ps and then to 100 K, and relaxed it. r²SCAN at 500 eV (PAW, Γ point, dipole correction) then relaxed it for up to 12 steps, towards 0.12 eV/Å. Atoms tagged 0 stayed where the potentials put them, and those tagged 2 moved as one body. The undoped stacks' and crystalline oxides' values were calculated beforehand in the DFT code, with the same PAW files. A threshold shift is the vacuum step of a blank, which is the same stack with a layer of HfO₂, less this stack's.", "check_against_measurements": "This method missed its check: for six elements, differences between mean shifts were 0.32 V off, where 0.25 was allowed and predicting no change gives 0.44. That supports a large change's direction, and not its size. The other quantities are unchecked. No measured shift was compared for Ce. No measured shift was compared for Lu.", "limits": "There is no silicon channel, gate metal or fixed charge, and the layer was put at the interface by hand. The potentials have no explicit long-range electrostatics. PET-MAD's energies favour large dipoles more than r²SCAN's do, so it probably exaggerates differences between layers. The slab's free faces can set its gap. The melt's height is fixed by an assumed volume for each oxide, which the added thickness mostly repeats.", "note": "This is one small glass. Its step scatters from glass to glass by 0.6 to 1.2 V, depending on the layer, so only the mean of many is a prediction. A state's shares are as the DFT code divides it among the atoms, and another division would give other shares.", "zero_of_the_shifts": "The blank only adds HfO₂ to HfO₂, which should shift nothing, yet its vacuum step lies 0.26 ± 0.05 V from that of the stack with no layer, for an unknown cause. So the zero of these shifts is unsure by about that much, and those from the blank were mostly more negative than the measured ones.", "threshold_shift_of_all_cells_V": {"mean": -0.427, "standard_error": 0.062, "cells": 127, "mean_from_the_stack_with_no_layer": -0.159}, "r2SCAN": {"vacuum_step_hafnia_less_silica_eV": -1.038, "slab_gap_eV": 1.51, "highest_filled_state_shares": {"O": 0.95, "Si": 0.0, "Hf": 0.04, "Ce": 0.0, "Lu": 0.0}, "lowest_empty_state_shares": {"O": 0.05, "Si": 0.0, "Hf": 0.0, "Ce": 0.95, "Lu": 0.0}, "threshold_shift_V": -0.906, "largest_force_left_eV_per_angstrom": 0.086, "dopants": {"Ce": {"effective_coordination_number": 5.07, "oxygen_bond_angstrom": 2.208, "share_of_its_oxygens_on_Si": 0.45, "share_of_its_oxygens_on_Hf": 0.58}, "Lu": {"effective_coordination_number": 5.41, "oxygen_bond_angstrom": 2.222, "share_of_its_oxygens_on_Si": 0.82, "share_of_its_oxygens_on_Hf": 0.18}}, "Si_O_Si_bridges": 38, "oxygens_on_one_Si": 20, "O_O_bonds": 0}, "structure_from_the_learned_potentials": {"cell_angstrom": [10.5, 10.5, 29.0], "elements": "O O O O O Si Si O Si Si Si Si O O O O O O Si O O O Si O Si Si O Si Si O O O O O O Si O O O O Si O O O O Si Si Si O O O Si Si Si O O O O O O O Si O O O Si O O Si Si O O Hf Hf O Hf Hf O Hf O O O O O Hf O O O O Hf O O Hf Hf Hf Hf Hf O Hf O O Hf Hf O O O O O O O O Hf O O Hf O Hf O O O O O Hf O O Hf O O O O O Hf O O O O Hf O Hf O O O Hf O Ce O Ce O O O O Ce O O Lu Ce O O O O O O Ce O Ce O Lu", "tags": "11100010101011010011110001001100010111001110101101010011110111000111000021212112221112111112212111112221211122222222222121111112212221112112122211111111111111111111111", "positions_angstrom": [[7.172, 0.592, 9.478], [0.894, 8.081, 9.149], [9.658, 6.297, 12.723], [3.056, 2.138, 5.169], [9.836, 2.84, 7.462], [6.588, 8.017, 8.418], [8.57, 6.508, 11.513], [6.633, 6.939, 7.214], [4.199, 6.909, 9.701], [5.746, 5.693, 6.726], [5.254, 0.269, 12.947], [9.728, 3.36, 5.907], [8.047, 1.347, 13.862], [0.21, 2.156, 15.206], [7.892, 8.933, 8.264], [1.607, 9.918, 10.772], [4.562, 0.267, 6.336], [6.863, 2.815, 7.402], [6.567, 1.667, 10.521], [9.438, 10.02, 10.334], [7.842, 2.278, 11.32], [5.834, 7.269, 9.666], [1.737, 2.535, 6.002], [1.404, 1.349, 7.079], [3.181, 6.99, 6.582], [0.369, 6.611, 9.645], [0.522, 5.616, 8.411], [4.098, 9.515, 7.203], [3.107, 6.54, 14.659], [8.506, 8.805, 14.124], [2.936, 9.624, 8.354], [5.341, 8.984, 8.092], [10.031, 4.957, 6.032], [0.263, 4.336, 18.308], [1.696, 6.51, 6.181], [0.236, 0.402, 10.822], [3.319, 8.121, 10.492], [3.782, 4.486, 18.415], [3.284, 7.019, 8.216], [5.412, 4.876, 8.088], [2.196, 8.929, 9.585], [0.488, 1.538, 9.634], [5.706, 2.807, 9.729], [1.871, 3.975, 6.771], [5.495, 1.104, 11.584], [6.883, 3.196, 5.807], [1.272, 2.119, 16.5], [9.692, 3.466, 14.892], [3.531, 8.483, 6.08], [2.052, 3.484, 16.655], [0.426, 2.668, 5.047], [7.285, 8.35, 13.148], [5.512, 3.273, 8.202], [0.095, 1.511, 8.034], [9.304, 6.607, 10.059], [6.564, 7.022, 13.798], [1.27, 6.064, 10.837], [7.882, 7.964, 11.696], [6.562, 4.777, 5.677], [6.58, 3.476, 13.326], [0.083, 4.798, 14.957], [8.48, 10.226, 9.045], [9.449, 0.382, 7.936], [4.343, 6.039, 6.002], [8.344, 2.953, 5.199], [7.9, 2.662, 12.899], [3.702, 10.336, 13.162], [6.166, 9.445, 12.813], [0.892, 5.282, 6.872], [4.426, 1.811, 5.96], [4.299, 2.592, 7.383], [5.72, 2.302, 5.112], [7.3, 1.819, 23.523], [9.015, 0.265, 18.412], [2.047, 0.676, 23.943], [1.996, 5.272, 17.731], [3.799, 1.826, 23.523], [8.733, 0.328, 16.266], [2.09, 0.345, 18.611], [2.044, 5.929, 23.951], [0.296, 3.079, 21.944], [9.047, 8.369, 23.892], [9.01, 9.456, 20.197], [7.408, 5.387, 11.498], [3.807, 8.239, 19.798], [5.551, 0.675, 23.946], [5.177, 5.968, 16.611], [5.423, 7.01, 19.828], [8.959, 6.911, 19.745], [5.589, 0.442, 18.689], [7.364, 1.659, 18.085], [0.294, 5.604, 22.136], [3.794, 7.079, 23.52], [6.55, 7.109, 15.894], [9.047, 9.737, 22.414], [7.383, 2.92, 19.816], [0.295, 2.986, 19.833], [5.539, 4.258, 20.302], [7.223, 1.522, 15.839], [2.459, 6.909, 19.118], [9.044, 5.927, 23.953], [0.296, 1.822, 23.523], [5.548, 9.74, 22.418], [5.526, 9.507, 20.275], [5.546, 5.931, 23.95], [2.63, 3.725, 12.56], [5.845, 8.912, 15.942], [9.142, 1.684, 19.861], [7.299, 0.354, 22.125], [5.546, 3.117, 23.898], [9.048, 3.114, 23.906], [2.046, 9.743, 22.414], [2.043, 8.37, 23.886], [0.296, 8.33, 21.933], [7.297, 7.076, 23.523], [0.296, 0.357, 22.128], [9.046, 4.486, 22.431], [7.306, 3.077, 21.944], [5.543, 8.372, 23.892], [8.509, 6.446, 15.851], [3.797, 8.331, 21.934], [2.136, 9.457, 20.234], [3.737, 3.017, 19.876], [2.016, 4.202, 20.308], [7.141, 4.27, 18.288], [7.29, 8.168, 19.749], [4.234, 5.562, 14.066], [7.301, 8.326, 21.936], [3.796, 5.603, 22.137], [3.776, 1.526, 18.538], [3.8, 0.357, 22.13], [5.547, 4.491, 22.428], [2.048, 3.117, 23.898], [0.315, 9.686, 18.242], [5.683, 1.792, 20.124], [7.278, 9.639, 18.388], [0.295, 7.078, 23.52], [1.881, 1.685, 20.085], [5.552, 5.476, 18.525], [9.045, 0.67, 23.944], [0.443, 1.737, 17.909], [7.298, 5.603, 22.136], [2.044, 4.49, 22.427], [3.798, 3.079, 21.941], [0.342, 7.972, 19.584], [1.875, 6.599, 13.53], [10.278, 7.076, 14.829], [4.181, 5.658, 10.69], [7.121, 6.96, 17.987], [5.598, 0.962, 14.366], [8.374, 3.281, 15.808], [5.486, 5.124, 12.425], [3.83, 9.513, 18.165], [0.751, 8.982, 14.164], [2.362, 8.739, 12.811], [1.051, 4.642, 12.453], [0.211, 6.785, 17.576], [2.36, 6.258, 16.049], [3.551, 8.113, 14.568], [9.026, 4.194, 20.287], [9.328, 3.416, 13.262], [2.166, 0.739, 16.405], [8.959, 5.524, 17.964], [5.462, 0.927, 16.718], [4.155, 10.066, 15.67], [0.082, 0.805, 12.338], [9.81, 0.091, 14.228]]}, "structure_after_r2SCAN": {"cell_angstrom": [10.5, 10.5, 29.0], "elements": "O O O O O Si Si O Si Si Si Si O O O O O O Si O O O Si O Si Si O Si Si O O O O O O Si O O O O Si O O O O Si Si Si O O O Si Si Si O O O O O O O Si O O O Si O O Si Si O O Hf Hf O Hf Hf O Hf O O O O O Hf O O O O Hf O O Hf Hf Hf Hf Hf O Hf O O Hf Hf O O O O O O O O Hf O O Hf O Hf O O O O O Hf O O Hf O O O O O Hf O O O O Hf O Hf O O O Hf O Ce O Ce O O O O Ce O O Lu Ce O O O O O O Ce O Ce O Lu", "tags": "11100010101011010011110001001100010111001110101101010011110111000111000021212112221112111112212111112221211122222222222121111112212221112112122211111111111111111111111", "positions_angstrom": [[7.158, 0.607, 9.445], [0.876, 8.1, 9.113], [9.665, 6.369, 12.696], [3.056, 2.138, 5.169], [9.836, 2.84, 7.462], [6.588, 8.017, 8.418], [8.573, 6.513, 11.485], [6.633, 6.939, 7.214], [4.186, 6.924, 9.69], [5.746, 5.693, 6.726], [5.211, 0.282, 12.844], [9.728, 3.36, 5.907], [8.029, 1.406, 13.774], [0.12, 2.267, 15.094], [7.892, 8.933, 8.264], [1.573, 9.919, 10.757], [4.562, 0.267, 6.336], [6.863, 2.815, 7.402], [6.552, 1.687, 10.479], [9.417, 10.045, 10.34], [7.82, 2.328, 11.261], [5.82, 7.272, 9.665], [1.737, 2.535, 6.002], [1.404, 1.349, 7.079], [3.181, 6.99, 6.582], [0.368, 6.63, 9.628], [0.522, 5.616, 8.411], [4.098, 9.515, 7.203], [3.093, 6.59, 14.643], [8.47, 8.879, 14.019], [2.936, 9.624, 8.354], [5.341, 8.984, 8.092], [10.031, 4.957, 6.032], [0.101, 4.439, 18.15], [1.696, 6.51, 6.181], [0.22, 0.424, 10.812], [3.305, 8.136, 10.48], [3.661, 4.627, 18.269], [3.284, 7.019, 8.216], [5.412, 4.876, 8.088], [2.177, 8.937, 9.57], [0.49, 1.55, 9.626], [5.694, 2.843, 9.726], [1.871, 3.975, 6.771], [5.442, 1.132, 11.496], [6.883, 3.196, 5.807], [1.179, 2.242, 16.386], [9.593, 3.571, 14.817], [3.531, 8.483, 6.08], [1.958, 3.604, 16.55], [0.426, 2.668, 5.047], [7.262, 8.4, 13.042], [5.512, 3.273, 8.202], [0.095, 1.511, 8.034], [9.305, 6.594, 10.032], [6.498, 7.102, 13.705], [1.275, 6.14, 10.837], [7.863, 7.965, 11.609], [6.562, 4.777, 5.677], [6.524, 3.485, 13.295], [-0.02, 4.896, 14.957], [8.47, 10.234, 9.038], [9.449, 0.382, 7.936], [4.343, 6.039, 6.002], [8.344, 2.953, 5.199], [7.868, 2.726, 12.832], [3.668, 10.334, 13.068], [6.156, 9.493, 12.666], [0.892, 5.282, 6.872], [4.426, 1.811, 5.96], [4.299, 2.592, 7.383], [5.72, 2.302, 5.112], [7.146, 1.979, 23.373], [8.874, 0.394, 18.301], [1.893, 0.836, 23.793], [1.84, 5.384, 17.662], [3.646, 1.986, 23.373], [8.634, 0.431, 16.17], [1.956, 0.484, 18.498], [1.89, 6.089, 23.801], [0.143, 3.239, 21.794], [8.893, 8.529, 23.742], [8.865, 9.606, 20.056], [7.436, 5.37, 11.501], [3.674, 8.393, 19.661], [5.398, 0.836, 23.796], [4.996, 6.239, 16.489], [5.281, 7.164, 19.686], [8.821, 7.068, 19.598], [5.452, 0.597, 18.554], [7.228, 1.785, 17.949], [0.141, 5.765, 21.986], [3.641, 7.239, 23.37], [6.452, 7.296, 15.796], [8.894, 9.897, 22.264], [7.235, 3.075, 19.669], [0.147, 3.116, 19.697], [5.395, 4.421, 20.156], [7.109, 1.612, 15.718], [2.317, 7.059, 19.015], [8.891, 6.087, 23.803], [0.142, 1.982, 23.374], [5.395, 9.9, 22.268], [5.372, 9.669, 20.128], [5.393, 6.092, 23.8], [2.676, 3.687, 12.447], [5.828, 9.119, 15.832], [8.996, 1.834, 19.725], [7.146, 0.514, 21.975], [5.393, 3.278, 23.748], [8.894, 3.274, 23.756], [1.892, 9.903, 22.264], [1.89, 8.53, 23.736], [0.142, 8.491, 21.784], [7.144, 7.236, 23.373], [0.142, 0.518, 21.978], [8.893, 4.646, 22.281], [7.153, 3.237, 21.794], [5.389, 8.532, 23.742], [8.409, 6.597, 15.759], [3.644, 8.491, 21.784], [1.998, 9.603, 20.09], [3.602, 3.168, 19.729], [1.861, 4.371, 20.123], [6.978, 4.41, 18.126], [7.148, 8.31, 19.616], [4.178, 5.572, 14.032], [7.148, 8.486, 21.786], [3.642, 5.764, 21.987], [3.634, 1.659, 18.424], [3.647, 0.517, 21.98], [5.393, 4.652, 22.278], [1.895, 3.277, 23.748], [0.179, 9.82, 18.128], [5.542, 1.95, 19.982], [7.134, 9.774, 18.257], [0.141, 7.238, 23.37], [1.736, 1.828, 19.966], [5.409, 5.63, 18.38], [8.892, 0.831, 23.794], [0.336, 1.867, 17.784], [7.145, 5.763, 21.987], [1.89, 4.65, 22.277], [3.645, 3.239, 21.791], [0.21, 8.111, 19.467], [1.868, 6.631, 13.489], [10.241, 7.142, 14.776], [4.157, 5.672, 10.677], [6.984, 7.096, 17.862], [5.553, 1.002, 14.244], [8.275, 3.372, 15.719], [5.47, 5.15, 12.394], [3.7, 9.651, 18.008], [0.726, 9.044, 14.119], [2.316, 8.727, 12.746], [1.135, 4.664, 12.428], [0.098, 6.898, 17.466], [2.238, 6.375, 15.983], [3.558, 8.15, 14.5], [8.873, 4.35, 20.125], [9.264, 3.531, 13.186], [2.054, 0.856, 16.276], [8.815, 5.649, 17.833], [5.303, 1.116, 16.58], [4.051, 10.194, 15.557], [0.072, 0.881, 12.311], [9.778, 0.16, 14.199]]}, "run_times": ["melt and quench of 2 cells with the learned potential PET-MAD, 64 runs (167 atoms): 2,022 to 11,481 s each on 4 vCPUs (AMD EPYC, Intel Xeon).", "r²SCAN relaxation, 128 runs (167 atoms): 419 to 11,751 s each on 16 vCPUs (AMD EPYC, Intel Xeon).", "HSE06 single point, 4 runs (167 atoms): 603 to 1,278 s each on 16 vCPUs (AMD EPYC, Intel Xeon)."]}